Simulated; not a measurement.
{"formula": "BiCuTeO6", "space_group": "P2/c", "property": "phonon spectrum", "method": {"name": "harmonic phonons by finite displacements in r²SCAN", "program": "Our DFT code for the forces and phonopy 4.13 for the interpolation, with our own scripts for the force constants and sums", "known_error": "In our tests of r²SCAN, 11 of 136 crystals with a measured structure had an imaginary mode, and in 7 crystals whose lowest mode was at 20i to 73i cm⁻¹, VASP's lay within 9 cm⁻¹ of it."}, "notes": ["The force constants are from frozen waves at 8 distinct wavevectors, on a superlattice that is at least 11 Å across.", "The LO–TO splitting is from Born charges and ε∞ found by perturbation theory in our DFT code with PBEsol+U, on the crystal as relaxed in PBEsol+U, with a U of 7 eV on Cu, so the longitudinal modes and the highest frequency are less sure than the rest.", "The optical frequencies at Γ are without the shift of the longitudinal modes.", "The zone's boundary is listed only where a wave doubles the cell.", "The dispersion's lines are in the reciprocal axes of the conventional cell, and run from Γ up to the wave that doubles the primitive cell. A point with * is interpolated, which is least sure for the lowest branches, and can make a real mode imaginary. At ζ = 0 the longitudinal modes have their shift for that direction. Only the lowest and the highest modes are listed, and … stands for the rest.", "A negative frequency is an imaginary one.", "Wavevectors q are in the reciprocal axes of the conventional cell.", "The vibrations are calculated without spin–orbit coupling, which can shift them with such heavy atoms.", "The remaining notes are on the crystal's structure and ground state.", "r²SCAN binds monovalent Cu in oxides too weakly against divalent Cu and the metal, by about 0.1 eV for each Cu atom in our test against measurement. So it makes Cu₂O unstable against CuO and Cu, though the real one is stable.", "r²SCAN can choose the wrong magnetic order, or give one to a crystal that really has none."], "caution": "Some of these results are doubtful; see the notes after them.", "values": {"has_imaginary_modes": true, "most_imaginary_frequency_cm-1": -37, "most_imaginary_at": "q = (1/2, 1/2, 0)", "highest_frequency_cm-1": 711, "optical_frequencies_at_gamma_cm-1": [-16, 21, 31, 44, 53, 55, 57, 60, 78, 80, 82, 84, 95, 96, 118, 121, 121, 123, 129, 147, 152, 154, 157, 160, 164, 172, 177, 179, 179, 182, 196, 202, 208, 209, 214, 223, 226, 229, 236, 251, 251, 252, 257, 278, 289, 295, 298, 299, 299, 303, 307, 307, 310, 314, 323, 331, 353, 387, 399, 402, 405, 408, 418, 431, 449, 453, 455, 466, 467, 470, 475, 479, 489, 490, 491, 530, 533, 533, 535, 537, 546, 550, 572, 581, 582, 585, 587, 593, 601, 611, 615, 631, 632, 634, 637, 641, 645, 649, 659, 663, 679, 693, 696, 697, 704], "highest_longitudinal_frequency_at_gamma_cm-1": 711, "frequencies_at_zone_boundary_cm-1": {"q = (1/2, 1/2, 0)": [-37, 7, 28, 36, 47, 52, 55, 62, 68, 71, 76, 80, 87, 88, 96, 104, 106, 112, 123, 124, 130, 144, 147, 149, 149, 154, 162, 162, 165, 175, 177, 183, 183, 189, 190, 193, 204, 211, 214, 218, 234, 241, 248, 255, 263, 268, 281, 282, 286, 293, 295, 302, 303, 313, 319, 323, 329, 336, 342, 343, 372, 380, 413, 418, 419, 423, 436, 444, 445, 447, 448, 460, 474, 480, 481, 490, 503, 512, 530, 531, 532, 538, 545, 551, 565, 568, 576, 590, 591, 596, 603, 604, 620, 622, 628, 633, 640, 643, 646, 646, 649, 658, 659, 687, 687, 697, 699, 701], "q = (1/2, 1/2, 1/2)": [-33, -33, 40, 40, 54, 54, 59, 59, 63, 63, 82, 82, 89, 89, 100, 100, 118, 118, 119, 119, 136, 136, 141, 141, 151, 151, 160, 160, 175, 175, 179, 179, 185, 185, 194, 194, 203, 203, 220, 220, 237, 237, 255, 255, 264, 264, 281, 281, 292, 292, 298, 298, 303, 303, 322, 322, 333, 333, 343, 343, 377, 377, 409, 409, 424, 424, 443, 443, 444, 444, 456, 456, 478, 478, 485, 485, 507, 507, 531, 531, 536, 536, 544, 544, 565, 565, 585, 585, 591, 591, 606, 606, 620, 620, 634, 634, 638, 638, 648, 648, 649, 649, 676, 676, 691, 691, 701, 701], "q = (1/2, 0, 1/2)": [-20, -20, 43, 43, 57, 57, 60, 60, 65, 65, 79, 79, 84, 84, 98, 98, 113, 113, 120, 120, 131, 131, 146, 146, 151, 151, 162, 162, 177, 177, 184, 184, 188, 188, 195, 195, 204, 204, 221, 221, 237, 237, 256, 256, 263, 263, 282, 282, 291, 291, 299, 299, 303, 303, 322, 322, 330, 330, 341, 341, 389, 389, 408, 408, 421, 421, 425, 425, 446, 446, 456, 456, 482, 482, 487, 487, 506, 506, 530, 530, 537, 537, 545, 545, 565, 565, 585, 585, 592, 592, 607, 607, 628, 628, 629, 629, 637, 637, 644, 644, 650, 650, 675, 675, 693, 693, 698, 698], "q = (0, 1/2, 0)": [-11, -10, 7, 13, 35, 36, 54, 60, 64, 68, 72, 75, 78, 86, 93, 93, 98, 99, 100, 109, 117, 129, 153, 154, 154, 155, 158, 165, 180, 180, 181, 185, 187, 190, 204, 206, 214, 217, 225, 226, 227, 241, 247, 249, 264, 276, 278, 285, 288, 290, 296, 297, 307, 308, 316, 317, 320, 329, 339, 354, 364, 383, 405, 421, 430, 437, 446, 449, 449, 455, 467, 468, 470, 474, 478, 491, 491, 497, 530, 532, 534, 534, 546, 551, 552, 576, 580, 582, 586, 586, 600, 601, 601, 622, 627, 634, 637, 642, 646, 650, 651, 662, 671, 681, 690, 698, 708, 710], "q = (1/2, 0, 0)": [13, 30, 33, 40, 51, 54, 55, 59, 68, 75, 79, 80, 84, 90, 96, 98, 99, 114, 117, 126, 133, 136, 139, 145, 148, 155, 164, 168, 170, 174, 178, 183, 186, 190, 192, 197, 203, 217, 221, 227, 236, 237, 247, 251, 268, 272, 274, 285, 286, 290, 292, 295, 311, 312, 321, 324, 330, 335, 338, 340, 386, 392, 403, 411, 412, 422, 429, 437, 442, 444, 451, 459, 477, 480, 485, 489, 500, 514, 530, 531, 537, 538, 547, 548, 565, 569, 575, 591, 592, 598, 604, 606, 618, 621, 627, 631, 642, 644, 646, 646, 650, 654, 659, 687, 690, 696, 696, 700], "q = (0, 1/2, 1/2)": [20, 20, 27, 27, 41, 41, 46, 46, 66, 66, 70, 70, 82, 82, 94, 94, 99, 99, 109, 109, 123, 123, 151, 151, 156, 156, 169, 169, 173, 173, 184, 184, 190, 190, 197, 197, 217, 217, 227, 227, 232, 232, 251, 251, 268, 268, 283, 283, 291, 291, 296, 296, 310, 310, 313, 313, 324, 324, 347, 347, 373, 373, 418, 418, 426, 426, 446, 446, 455, 455, 460, 460, 472, 472, 484, 484, 500, 500, 530, 530, 534, 534, 536, 536, 572, 572, 582, 582, 584, 584, 604, 604, 616, 616, 624, 624, 637, 637, 647, 647, 664, 664, 674, 674, 694, 694, 706, 706], "q = (0, 0, 1/2)": [24, 24, 28, 28, 29, 29, 47, 47, 54, 54, 66, 66, 85, 85, 87, 87, 106, 106, 119, 119, 126, 126, 150, 150, 155, 155, 168, 168, 170, 170, 184, 184, 187, 187, 195, 195, 215, 215, 227, 227, 235, 235, 245, 245, 267, 267, 278, 278, 290, 290, 298, 298, 308, 308, 311, 311, 318, 318, 344, 344, 399, 399, 406, 406, 412, 412, 436, 436, 458, 458, 466, 466, 474, 474, 486, 486, 498, 498, 531, 531, 534, 534, 535, 535, 569, 569, 582, 582, 588, 588, 600, 600, 616, 616, 632, 632, 638, 638, 646, 646, 660, 660, 676, 676, 696, 696, 700, 700]}, "dispersion_cm-1": {"(ζ, 0, 0)": {"ζ = 0": [-16, 0, 0, 0, 22, 31, 46, 53, 57, 57, 60, 80, 81, 82, 84, 95, 96, "…", 693, 696, 697, 698, 704], "ζ = 1/4*": [-10, 18, 32, 35, 44, 45, 46, 57, 64, 69, 76, 79, 84, 85, 86, "…", 691, 692, 696, 698, 702], "ζ = 1/2": [13, 30, 33, 40, 51, 54, 55, 59, 68, 75, 79, 80, 84, 90, 96, "…", 687, 690, 696, 697, 700]}, "(0, ζ, 0)": {"ζ = 0": [-16, 0, 0, 0, 21, 31, 44, 53, 55, 57, 60, 78, 80, 82, 84, 95, 96, "…", 679, 693, 696, 704, 711], "ζ = 5/24*": [-17, 6, 11, 22, 26, 34, 45, 54, 57, 60, 65, 75, 79, 83, 85, "…", 680, 692, 697, 706, 711], "ζ = 1/4*": [-17, 6, 11, 23, 24, 40, 45, 54, 57, 60, 69, 75, 79, 83, 86, "…", 680, 692, 697, 706, 711], "ζ = 1/2": [-11, -10, 7, 13, 35, 36, 54, 60, 64, 68, 72, 75, 78, 86, 93, 93, "…", 681, 690, 698, 708, 710]}, "(0, 0, ζ)": {"ζ = 0": [-16, 0, 0, 0, 24, 31, 44, 53, 55, 57, 60, 80, 81, 82, 84, 95, 99, "…", 685, 693, 696, 697, 704], "ζ = 1/4*": [6, 15, 16, 27, 30, 30, 45, 51, 55, 55, 58, 76, 82, 84, 85, "…", 683, 694, 696, 697, 703], "ζ = 1/2": [24, 24, 28, 28, 29, 29, 47, 47, 54, 54, 66, 66, 85, 85, 87, 87, 106, 106, 119, 119, 126, 126, 150, 150, 155, 155, 168, 168, 170, 170, "…", 646, 646, 660, 660, 676, 676, 696, 696, 700, 700]}}, "density_of_states": {"bin_width_cm-1": 40, "percent_of_modes": [3, 7, 7, 7, 8, 6, 5, 8, 4, 2, 5, 6, 4, 6, 6, 7, 5, 4], "percent_imaginary": 1.0}, "mean_frequency_cm-1": null, "zero_point_energy_meV_per_atom": null, "vibrational_entropy_J_per_K_mol_atoms": null, "isochoric_heat_capacity_J_per_K_mol_atoms": null}, "structure": {"cell": {"a": 5.671, "b": 9.587, "c": 10.22, "beta": 115.92}, "sites": [["Bi", "2e", 0, 0.1407, 0.25], ["Bi", "2f", 0.5, 0.6634, 0.25], ["Cu", "4g", 0.2638, 0.3102, 0.0416], ["Te", "2e", 0, 0.4631, 0.25], ["Te", "2f", 0.5, 0.9921, 0.25], ["O", "4g", 0.2069, 0.4671, 0.1424], ["O", "4g", 0.2177, 0.3139, 0.374], ["O", "4g", 0.2408, 0.3954, 0.8731], ["O", "4g", 0.2483, 0.1444, 0.1354], ["O", "4g", 0.2838, 0.1473, 0.6247], ["O", "4g", 0.2993, 0.0033, 0.3629]], "relaxed_in": "r²SCAN", "starting_structure": "a guess, made by putting other elements into a known structure and scaling its cell"}, "ground_state": {"method": "r²SCAN", "program": "our DFT code", "energy_above_hull_meV_per_atom": 175, "magnetic_order": "antiferromagnetic"}, "notes_on_the_results": {"notes": ["There are imaginary modes at 5 of the 8 wavevectors that were calculated. The lowest calculated mode is 37i cm⁻¹ at q = (1/2, 1/2, 0). It has 54% of its kinetic energy on Bi, 28% on Cu and 15% on O. So the crystal would distort at 0 K, unless zero-point motion prevents it. Heat can make such a structure stable, which harmonic phonons can't show.", "The sums over the modes don't count as values, since they need every mode to be real. With every imaginary mode, which is 1.0% of all, taken as a real one of the same size, the sums over the zone give a mean frequency of 345 cm⁻¹, a zero-point energy of 64.1 meV per atom, and at 298 K an entropy of 22.6 and a heat capacity of 19.2 J/(K·mol of atoms). The lowest gap in the spectrum runs from 354 to 364 cm⁻¹.", "The forces are those of its calculated antiferromagnetic order at 0 K.", "The remaining notes are on the crystal's structure and ground state.", "The crystal's relaxation began in space group P-31c with 18 atoms in the primitive cell, and didn't keep that symmetry.", "The ground state's band edges weren't searched for again with spin–orbit coupling, so its gap with that may be too wide.", "Without a U, the gap in r²SCAN of a compound with moments on an open d shell can be several times too narrow."]}, "run_times": {"this_property": ["Our DFT code, r²SCAN single point, 146 runs (spin-polarised): from 4.0 min (72 atoms, 64 k-points) to 21 min (144 atoms, 32 k-points) on 16 vCPUs, summing to 24 h.", "Our DFT code, r²SCAN single point, 106 runs (144 atoms, 32 k-points, spin-polarised): 3.2 to 16 min each on 32 vCPUs, summing to 14 h.", "Our DFT code, PBEsol+U single point, 4 runs (72 atoms, spin-polarised): from 23 s (12 k-points) to 2.5 min (40 k-points) on 16 vCPUs (Intel Xeon), summing to 4.9 min.", "Our DFT code, PBEsol+U search for the lowest filling of the orbitals (72 atoms, 4 k-points, spin-polarised, light settings): 4.7 min on 16 vCPUs (Intel Xeon).", "Our DFT code, PBEsol+U relaxation (72 atoms, 3×3×3 k-mesh, spin-polarised, 9 steps): 94 s on 16 vCPUs (Intel Xeon).", "Our DFT code, PBEsol+U single point with band energies, 3 runs (72 atoms, 40 k-points, spin-polarised): from 70 s (bands at 20 k-points) to 4.5 min (bands at 74 k-points) on 16 vCPUs, summing to 8.6 min.", "Our DFT code, PBEsol+U DFPT permittivity and Born charges with their ground state (72 atoms, 40 k-points, further k-points of its own for the field's response, spin-polarised): 21 min on 16 vCPUs (Intel Xeon).", "phonopy, phonon spectrum and thermal properties from given force constants (36 atoms): 11 s on 4 vCPUs (AMD EPYC).", "phonopy, phonon density of states from given force constants (36 atoms): 4 s on 4 vCPUs (Intel Xeon).", "phonopy, phonon dispersion from given force constants (36 atoms): 2 s on 4 vCPUs (AMD EPYC).", "Together these used 836 vCPU-hours."]}}